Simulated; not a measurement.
{"title": "Y in place of Al, by its depth in AlN(11-20)", "sort": "surface segregation", "process": "epitaxy on AlN from the vapour, or its doping, pretreatment or contamination", "equation": "Y (deep) + Al (shallow) → Y (shallow) + Al (deep)", "surface": "AlN(11-20): the unreconstructed a-plane. It is clean.", "series": [{"series": "surface segregation, as the dopant changes (its sublattice: cation sites; crystal: AlN; face: (11-20); cover: none)", "what_changes": "the dopant", "here": "Y"}, {"series": "surface segregation, as the crystal changes (dopant: Y; its sublattice: cation sites; face: (11-20); cover: none)", "what_changes": "the crystal", "here": "AlN"}, {"series": "surface segregation, as the face changes (dopant: Y; its sublattice: cation sites; crystal: AlN; cover: none)", "what_changes": "the face", "here": "(11-20)"}], "method": {"slab": "The slab has 8 atomic layers, and was built at the bulk's r²SCAN+rVV10 lattice constants. Its lowest layer is held, as is the underside's ending of H. The top's reconstruction and cover were chosen, and weren't tested against others. The dopant was relaxed from the lattice's sites. No other form, such as an interstitial, was searched for. For this record DFT relaxed all but the 32 held atoms of the slab's 144 (Al₆₃YN₆₄H₁₆), in a periodic cell of 10.75 by 9.95 Å at 90° (1.07 nm²) that is 25 Å high. Any DFT that went into making the slab beforehand, as for its lattice constants, was done in our DFT code, another plane-wave PAW code.", "dft": "Plane-wave PAW DFT in VASP 6.6.1, with a cutoff of 500 eV, a 2×2 mesh of k-points shifted from Γ by 0.5 and 0.5 of a step, Gaussian smearing of 0.02 eV and a dipole correction. The PAW datasets are VASP's Al, H_GW, N_GW_new and Y_sv, whose projectors are applied in real space on slabs. Structures were converged on r²SCAN+rVV10's own forces, to 0.03 eV/Å unless a doubt says otherwise, by our optimiser, in which a learned potential only chooses the next point. Each energy is then a single point from a fresh start, with its total moment held at a whole number. Where a closed shell on a slab had orbitals that polarise easily, or a narrow gap, a start with opposed moments was tried too, and a triplet if that won, if the gap was narrow or, in r²SCAN+rVV10, if one atom had filled and empty levels close together. A molecule with a small gap was tried at other total moments. Other methods began from r²SCAN+rVV10's moments, and on a slab kept an open shell's total. The lowest state is given, and that search can miss a lower one. The values in HSE06-D3(BJ), rev-vdW-DF2 and RPBE are such single points on r²SCAN+rVV10's structures, and not those methods' own minima or saddles. RPBE has no dispersion term, so can put a state that dispersion binds, as it does a large adsorbed molecule, far too high. Short launches in RPBE start each run, seed its spins, and print the charges of r²SCAN+rVV10's orbitals, which they then hold still. Their energies and forces, of which VASP can warn, aren't used.", "search": "Each slab was relaxed by DFT from the built lattice, with no search for rebuilt forms, so a lower form may exist."}, "known_errors": ["This sort of step missed our check against measurements. Against 6 measured segregation enthalpies on Si(001) and Ge(001), r²SCAN+rVV10 was off by 0.29 eV on average (53% of their mean size), and too low in 4. On the same structures the error was 0.30 eV (53%) in HSE06-D3(BJ), 0.26 eV (47%) in rev-vdW-DF2, 0.28 eV (51%) in RPBE. Of 9 differences over 0.3 eV between those cases, r²SCAN+rVV10 had the right sign in 8, and was off by 0.39 eV (72%) on average. The references are all one laboratory's, from growth that may not have reached equilibrium, and no compound was checked. These checks, and any counts of repeated searches, are from calculations in our DFT code, another code. On our DFT code's structures for 81 cases, VASP's barriers and energies differed from that code's by a mean 0.016 eV in r²SCAN+rVV10 (1.4% of their mean size), by 0.009 eV or less in HSE06-D3(BJ) and RPBE (under 1%), and by 0.031 eV in rev-vdW-DF2 (3%). In the 38 quickest of 64 cases that were repeated whole, r²SCAN+rVV10's values differed by a median 0.013 eV (1%). But three of those searches ended with another path or site, and had values up to fourfold, or 1.5 eV, apart.", "In our DFT code, a finer k-mesh moved barriers and reaction energies by under 0.01 eV on average (under 1%), and by 0.17 eV at most.", "Segregation energies can depend more on the k-mesh than that average, where the dopant gives a carrier. A dopant can also give its carrier to the surface's own states, and its energy then needn't have levelled off by the deep reference's layer. Those tests were in our DFT code.", "Energies are electronic ones, extrapolated to no smearing, with no zero-point, thermal or entropy terms and no spin–orbit coupling. They hold for this slab and coverage, and the slab's size wasn't varied for this case."], "values": [{"quantity": "segregation energy to the top atomic layer", "definition": "The neutral slab's energy with the Y atom there, less that with it in the fifth atomic layer, so it's negative where the shallower site is favoured. There is one Y atom to 107 Å² of the face, so neither state is the dilute bulk's.", "eV": {"r²SCAN+rVV10": -2.54, "HSE06-D3(BJ)": -2.34, "rev-vdW-DF2": -2.44, "RPBE": -2.52}, "agreement": "The slab's 3 methods with dispersion agree on the sign, and span 0.20 eV, or 8% of r²SCAN+rVV10's value. RPBE, without dispersion, has the same sign as r²SCAN+rVV10."}, {"quantity": "segregation energy to the second atomic layer", "definition": "As for the value before, at this site.", "eV": {"r²SCAN+rVV10": -0.39, "HSE06-D3(BJ)": -0.31, "rev-vdW-DF2": -0.37, "RPBE": -0.39}, "agreement": "The slab's 3 methods with dispersion agree on the sign, and span 0.08 eV, or 21% of r²SCAN+rVV10's value. RPBE, without dispersion, has the same sign as r²SCAN+rVV10."}, {"quantity": "segregation energy to the third atomic layer", "definition": "As for the value before, at this site.", "eV": {"r²SCAN+rVV10": -0.23, "HSE06-D3(BJ)": -0.19, "rev-vdW-DF2": -0.21, "RPBE": -0.21}, "agreement": "The slab's 3 methods with dispersion agree on the sign, and span 0.04 eV, or 17% of r²SCAN+rVV10's value. RPBE, without dispersion, has the same sign as r²SCAN+rVV10."}, {"quantity": "segregation energy to the fourth atomic layer", "definition": "As for the value before, at this site.", "eV": {"r²SCAN+rVV10": 0.04, "HSE06-D3(BJ)": 0.03, "rev-vdW-DF2": 0.03, "RPBE": 0.02}, "agreement": "The slab's 3 methods with dispersion agree on the sign, and span 0.01 eV."}], "notes": ["HSE06-D3(BJ)'s exact exchange is on VASP's coarser grid (PRECFOCK = Fast). "], "states": {"about": "All of these are r²SCAN+rVV10's, unless a key names another method. An atom's number is its place in the cell, and a bonded neighbour is any atom within about 1.3 times the sum of the covalent radii, which at a saddle can be a mere contact. A slab's gap and edges are those of the whole thin slab at its k-points, surface states and underside included, so they aren't the material's own. Those points omit Γ, so they can overstate even the slab's gap, and serve only to compare states. The dipole is the whole cell's, and is positive where its positive end is on top. Bader's charges are from VASP's smooth valence density, in basins that critic2 found, and in tests lay up to 0.23 e from those of our DFT code (about 6% of Si's, and 10% of H's). ", "each": [{"state": "Y in the top atomic layer", "formula": "Al₆₃YN₆₄H₁₆", "forms_relaxed_by_dft": 1, "bonded_neighbours_Å": {"Y10": "N12 2.15, N7 2.16, N24 2.25, N4 2.90"}, "bader_charges_e": {"Y10": 2.01}, "gap_eV": {"r²SCAN+rVV10": 3.53, "HSE06-D3(BJ)": 4.17}, "band_edges_from_the_vacuum_eV": {"r²SCAN+rVV10": {"highest_filled": -5.23, "lowest_empty": -1.7}, "HSE06-D3(BJ)": {"highest_filled": -5.68, "lowest_empty": -1.51}}, "dipole_e_Å": 1.17, "positions_Å": "N4 6.28 1.95 18.15; N7 4.39 4.32 18.24; Y10 6.47 4.80 18.62; N12 6.31 6.91 18.21; N24 7.21 4.36 16.55"}, {"state": "Y in the second atomic layer", "formula": "Al₆₃YN₆₄H₁₆", "forms_relaxed_by_dft": 1, "bonded_neighbours_Å": {"Y22": "N20 2.18, N4 2.18, N24 2.22, N36 2.23, N32 2.88"}, "bader_charges_e": {"Y22": 1.98}, "gap_eV": {"r²SCAN+rVV10": 3.67, "HSE06-D3(BJ)": 4.44}, "band_edges_from_the_vacuum_eV": {"r²SCAN+rVV10": {"highest_filled": -5.93, "lowest_empty": -2.26}, "HSE06-D3(BJ)": {"highest_filled": -6.45, "lowest_empty": -2.01}}, "dipole_e_Å": 0.74, "positions_Å": "N4 5.99 1.69 18.62; N20 9.23 1.80 16.67; Y22 7.15 2.39 16.91; N24 7.17 4.60 16.66; N32 7.14 -0.48 16.71; N36 6.21 1.86 14.96"}, {"state": "Y in the third atomic layer", "formula": "Al₆₃YN₆₄H₁₆", "forms_relaxed_by_dft": 1, "bonded_neighbours_Å": {"Y42": "N56 2.16, N39 2.17, N24 2.21, N44 2.22, N36 2.86"}, "bader_charges_e": {"Y42": 1.97}, "gap_eV": {"r²SCAN+rVV10": 3.93, "HSE06-D3(BJ)": 4.69}, "band_edges_from_the_vacuum_eV": {"r²SCAN+rVV10": {"highest_filled": -5.97, "lowest_empty": -2.04}, "HSE06-D3(BJ)": {"highest_filled": -6.46, "lowest_empty": -1.78}}, "dipole_e_Å": 0.82, "positions_Å": "N24 7.32 4.28 17.04; N36 6.30 2.01 15.12; N39 4.23 4.31 15.07; Y42 6.32 4.87 15.15; N44 6.29 7.09 15.09; N56 7.29 4.31 13.30"}, {"state": "Y in the fourth atomic layer", "formula": "Al₆₃YN₆₄H₁₆", "forms_relaxed_by_dft": 1, "bonded_neighbours_Å": {"Y54": "N68 2.16, N36 2.16, N52 2.16, N56 2.21, N64 2.91"}, "bader_charges_e": {"Y54": 1.96}, "gap_eV": {"r²SCAN+rVV10": 3.86, "HSE06-D3(BJ)": 4.62}, "band_edges_from_the_vacuum_eV": {"r²SCAN+rVV10": {"highest_filled": -5.97, "lowest_empty": -2.11}, "HSE06-D3(BJ)": {"highest_filled": -6.46, "lowest_empty": -1.84}}, "dipole_e_Å": 0.74, "positions_Å": "N36 6.14 1.81 15.38; N52 9.24 1.82 13.53; Y54 7.16 2.42 13.57; N56 7.16 4.63 13.53; N64 7.16 -0.49 13.54; N68 6.15 1.83 11.76"}, {"state": "Y in the fifth atomic layer", "formula": "Al₆₃YN₆₄H₁₆", "forms_relaxed_by_dft": 1, "bonded_neighbours_Å": {"Y74": "N88 2.16, N71 2.16, N56 2.16, N76 2.21, N68 2.91"}, "bader_charges_e": {"Y74": 1.96}, "gap_eV": {"r²SCAN+rVV10": 4.03, "HSE06-D3(BJ)": 4.77}, "band_edges_from_the_vacuum_eV": {"r²SCAN+rVV10": {"highest_filled": -6.09, "lowest_empty": -2.06}, "HSE06-D3(BJ)": {"highest_filled": -6.56, "lowest_empty": -1.8}}, "dipole_e_Å": 0.75, "positions_Å": "N56 7.30 4.31 13.80; N68 6.28 2.00 11.99; N71 4.20 4.31 11.99; Y74 6.27 4.92 12.00; N76 6.27 7.12 11.99; N88 7.28 4.31 10.19"}]}, "run_times": ["r²SCAN+rVV10 relaxation in VASP, with the learned potential PET-MAD choosing the steps, 5 runs (144 atoms): 539 to 2,104 s each on 32 vCPUs (AMD EPYC).", "r²SCAN+rVV10 single point in VASP, after a rough start in RPBE, 5 runs (144 atoms): 326 to 1,443 s each on 32 vCPUs (AMD EPYC, Intel Xeon).", "rev-vdW-DF2 single point in VASP, after a rough start in RPBE, 5 runs (144 atoms): 329 to 811 s each on 16 vCPUs (AMD EPYC, Intel Xeon).", "RPBE single point in VASP, after a rough start in RPBE, 5 runs (144 atoms): 305 to 875 s each on 16 vCPUs (AMD EPYC, Intel Xeon).", "HSE06-D3(BJ) single point in VASP, after a rough start in RPBE, 5 runs (144 atoms): 1,692 to 4,161 s each on 32 vCPUs (AMD EPYC)."]}